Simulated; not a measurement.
{"formula": "LaY4Rh5", "space_group": "P4/mmm", "property": "orbital make-up of the electronic states", "method": {"name": "r²SCAN, with Löwdin's projections of the states", "program": "our DFT code", "known_error": "In our tests on 61 crystals, our DFT code and VASP agreed within 0.05 eV on a centre and 1 point on a share nine times in ten, but another choice of orbitals often changes a share by 10 to 60% of itself, and typically moves a centre by 0.1 eV, or by 0.3 for an early metal's d and 0.7 for a metal's p."}, "notes": ["Our DFT code projects the states on free atoms' orbitals, made orthogonal by Löwdin's method, and our own script averages over energy, so counts and shares are approximate.", "A shell's centre is the mean energy of the middle 80% of its filled states, over all its element's atoms, and its marks are the means around their 10% and 90% points. Its count includes its share of the bonds, so a formally empty shell has one too.", "Energies are from the Fermi level, and states are counted down to −12 eV, or −17 for La 5d and Y 4d. A shell may have gaps between its marks, so its centre is a mean and needn't be a level. Weight in a distant band can pull a mark far out, and the centre too.", "Densities of states are of both spins, and are converged to about 5%, except beside narrow peaks and in dips. Those at the Fermi level are averaged over about 0.1 eV, so beside a steep edge they take in its tail.", "The rest of the states lies in shells that aren't named, such as most elements' outer s, or in no orbital, as between the atoms. Most metals' empty p shells aren't projected on, so their neighbours' counts and shares take in part of that weight.", "The d shells of La and Y are wide enough to take in part of the neighbours' states, so their weight in the filled states and at the Fermi level can be too high.", "The f shell of La is empty in the free atom, so its count is mixed in from other states, and its weight in the filled states and at the Fermi level depends much on the projection."], "values": {"filled_shells": {"La 5d": {"electrons_per_atom": 2.2, "centre_eV": -2.44, "lower_mark_eV": -3.8, "upper_mark_eV": -0.5}, "La 4f": {"electrons_per_atom": 0.2, "centre_eV": -1.88, "lower_mark_eV": -3.2, "upper_mark_eV": -0.4}, "Y 4d": {"electrons_per_atom": 2.0, "centre_eV": -2.49, "lower_mark_eV": -3.7, "upper_mark_eV": -0.7}, "Rh 4d": {"electrons_per_atom": 8.4, "centre_eV": -2.35, "lower_mark_eV": -3.4, "upper_mark_eV": -1.3}}, "states_at_the_fermi_level_per_eV_per_atom": 0.45, "mean_states_per_eV_per_atom_in_ranges_from_the_fermi_level": {"−1.5 to 0 eV": 0.57, "−0.3 to 0 eV": 0.44, "0 to 0.3 eV": 0.41, "0 to 1.5 eV": 0.65}, "shares_at_the_fermi_level_percent": {"Rh 4d": 47, "Y 4d": 25, "La 5d": 10, "La 4f": 1, "the rest": 17}, "states_at_the_fermi_level_per_eV_per_atom_of_its_element": {"La 5d": 0.45, "La 4f": 0.058, "Y 4d": 0.28, "Rh 4d": 0.42}}, "structure": {"cell": {"a": 3.423, "c": 17.508}, "sites": [["La", "1a", 0, 0, 0], ["Y", "2g", 0, 0, 0.2054], ["Y", "2g", 0, 0, 0.4019], ["Rh", "1d", 0.5, 0.5, 0.5], ["Rh", "2h", 0.5, 0.5, 0.1103], ["Rh", "2h", 0.5, 0.5, 0.3043]], "relaxed_in": "r²SCAN", "starting_structure": "a calculated one from the Alexandria database"}, "ground_state": {"method": "r²SCAN", "program": "our DFT code", "energy_above_hull_meV_per_atom": 42, "magnetic_order": "none"}, "notes_on_the_results": {"notes": ["Within 1.5 eV of the Fermi level the density of states, per eV and atom and averaged over about 0.1 eV, is highest (1.40) at the lower end of that range. Within 1.5 eV of the Fermi level it is lowest (0.40) at +0.05 eV."]}, "run_times": {"this_property": ["Our DFT code, r²SCAN single point with density of states (10 atoms, 300 k-points, 1,444-point k-mesh for the density of states): 21 s on 16 vCPUs (AMD EPYC)."]}}